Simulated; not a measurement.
{"material": "amorphous Sr₀.₈Si₀.₂O₁.₂ on monolayer MoS₂", "family": "amorphous insulators on monolayer channels", "design": {"channel": "MoS2", "host": "Sr", "guest": "Si", "share": 0.2, "nitrogen": 0}, "what": "one periodic stack of amorphous Sr₀.₈Si₀.₂O₁.₂ and monolayer MoS₂, with two interfaces", "formula": "Mo12Sr40H8O64S24Si10", "method": "A stack is periodic, with one perfect trigonal prismatic sheet of 12 formula units between the two faces of a film of the insulator. The film was melted and quenched alone by the learned potential PET-MAD, with every mass set to 25 u, and four hydrogens on each face, which extra anions balance (two H₂O in an oxide). Restraints kept it within 21 Å, the anions apart, and each hydrogen on an anion near its face. That potential, with D3's dispersion, laid the sheet on the film and set the stack's height. Then r²SCAN+rVV10 relaxed its atoms for up to about eight steps at Γ, and r²SCAN at one other k-point lined up the sheet and the film's middle by the potentials at their atoms. The insulator's edges are medians over 6 cells of the glass alone, which PET-MAD quenched and r²SCAN relaxed. They are from PBE0 with 1/ε∞ of exact exchange, in one snapshot of PET-MAD's zero-point and 300 K vibrations. The sheet is cut from the 2H crystal, as r²SCAN+rVV10 relaxes that. Its edges are the free sheet's in HSE06, each moved as spin–orbit coupling moves r²SCAN's. The code is our DFT code, but for the crystal, the spin–orbit shifts and the glass's ε∞, which are VASP's.", "check_against_measurements": {"summary": "This method failed its check, against 20 barriers for holes by photoemission on MoS₂ and WS₂ of one or more layers. A change of insulator was 1.31 eV off (root mean square), where 0.5 was allowed and predicting no change gives 1.28. The values were 1.0 eV off, and the worst, one each of TiO₂ and ZnO, 2.5 eV. Three changes of channel on silica were 0.95 eV off, against 0.57. Six conduction edges by internal photoemission were from 0.4 eV too low to 1.4 eV too high. These figures are from before hydrogen was tethered to the anions in the melt. The channel's gap, which the barrier for electrons subtracts, is unchecked, as are the density, the permittivity and the bonds.", "properties": {}}, "caveats": ["The barriers rest on the dipoles of the film's faces, which the potential and the assumed amount of hydrogen set, and the standard errors leave that out. The potential feels no long-range field, and nothing keeps a film unpolarised. So a stack's barriers are for the film's middle, between faces whose own can differ by 2 eV. An insulator that is grown on a sheet may meet it quite differently, and its screening of the sheet's gap isn't included.", "A stack has a gap if r²SCAN gives it over 0.3 eV at its one k-point. The others are averaged in, and the mean is unsound if they are the majority.", "By our own rule, a cell is partly crystallised if its cations' strongest Bragg peak is over half a perfect crystal's. Glassy ones have 0.15 to 0.4 of it, and some lie between.", "The hybrid's gaps of these glasses can miss those of real films by about 2 eV either way. Silica's is 9.9 eV against a measured 8.9 (Afanas'ev and Stesmans, 2000).", "The quick quench leaves defects in some films, such as molecules of water, or silicon with under four anions."], "this_stack": {"electron_barrier_ev": null, "hole_barrier_ev": null, "r2scan_gap_at_one_k_point_ev": 0.066}, "mean_of_all_stacks": {"electron_barrier_ev": null, "hole_barrier_ev": null, "percent_with_a_gap": 6.25}, "partly_crystallised": false, "strongest_bragg_peak_of_the_cations": 0.232, "closest_pair_across_without_hydrogen": {"atoms": "S–O", "angstrom": 3.13}, "hydrogens_on_no_anion": 0, "oxygens_with_two_or_more_hydrogens": 0, "silicons_with_under_four_anions": 0, "quench_ps": 14.1, "structure_from_learned_potential": {"lattice_angstrom": [[11.0, 0.0, 0.0], [-5.5, 9.526, 0.0], [0.0, 0.0, 26.61]], "sites_fractional": [["Mo", 0.1595, 0.6683, 0.0535], ["S", 0.8275, 0.3356, 0.9946], ["S", 0.8258, 0.336, 0.1116], ["Mo", 0.3273, 0.0032, 0.0536], ["S", 0.9942, 0.6704, 0.9951], ["S", 0.9914, 0.6683, 0.111], ["Mo", 0.1606, 0.1689, 0.0542], ["S", 0.8271, 0.8363, 0.9953], ["S", 0.8268, 0.836, 0.1121], ["Mo", 0.3247, 0.5004, 0.0542], ["S", 0.9943, 0.1699, 0.9963], ["S", 0.9928, 0.1693, 0.1123], ["Mo", 0.4941, 0.8371, 0.0528], ["S", 0.159, 0.5013, 0.9953], ["S", 0.1586, 0.5025, 0.1125], ["Mo", 0.4934, 0.3359, 0.0537], ["S", 0.1598, 0.0032, 0.9954], ["S", 0.1602, 0.002, 0.1123], ["Mo", 0.661, 0.6695, 0.0534], ["S", 0.3263, 0.3346, 0.9957], ["S", 0.3272, 0.3352, 0.1127], ["Mo", 0.826, 0.0021, 0.0537], ["S", 0.491, 0.6663, 0.9961], ["S", 0.4945, 0.6714, 0.111], ["Mo", 0.6606, 0.1708, 0.053], ["S", 0.3263, 0.8352, 0.9951], ["S", 0.3283, 0.8361, 0.1113], ["Mo", 0.8261, 0.5016, 0.0529], ["S", 0.4936, 0.1704, 0.9951], ["S", 0.4946, 0.1701, 0.1118], ["Mo", 0.9931, 0.8363, 0.0536], ["S", 0.6592, 0.5022, 0.9948], ["S", 0.6601, 0.5031, 0.1117], ["Mo", 0.9925, 0.3361, 0.0538], ["S", 0.6607, 0.004, 0.9946], ["S", 0.6593, 0.0046, 0.1112], ["Sr", 0.4933, 0.6127, 0.4026], ["O", 0.4721, 0.454, 0.3242], ["O", 0.2797, 0.6678, 0.3895], ["Si", 0.7551, 0.0817, 0.7908], ["Sr", 0.6441, 0.6431, 0.2549], ["O", 0.0127, 0.541, 0.4822], ["O", 0.2375, 0.7394, 0.6236], ["O", 0.1279, 0.144, 0.2878], ["O", 0.9152, 0.7964, 0.2671], ["O", 0.413, 0.2085, 0.5551], ["O", 0.4223, 0.989, 0.2709], ["Sr", 0.7578, 0.002, 0.6027], ["O", 0.8854, 0.3063, 0.2429], ["Sr", 0.2425, 0.3892, 0.2851], ["Sr", 0.8163, 0.3879, 0.8059], ["O", 0.3062, 0.9645, 0.8811], ["Sr", 0.7082, 0.2368, 0.6714], ["Sr", 0.4359, 0.7, 0.6469], ["Sr", 0.8478, 0.2313, 0.3897], ["O", 0.06, 0.5623, 0.774], ["O", 0.9468, 0.9959, 0.5504], ["Sr", 0.3871, 0.3282, 0.6422], ["O", 0.9671, 0.2013, 0.461], ["Sr", 0.2101, 0.646, 0.5407], ["Sr", 0.5367, 0.957, 0.4868], ["Sr", 0.0572, 0.2382, 0.7349], ["Sr", 0.4453, 0.4662, 0.7659], ["Si", 0.0983, 0.3305, 0.6185], ["O", 0.2836, 0.6925, 0.8334], ["O", 0.2453, 0.9828, 0.7726], ["Sr", 0.3855, 0.7762, 0.2338], ["Sr", 0.4974, 0.907, 0.8623], ["Sr", 0.8131, 0.5836, 0.4688], ["O", 0.8813, 0.0444, 0.7929], ["O", 0.4803, 0.5582, 0.5828], ["Sr", 0.3834, 0.9773, 0.5967], ["O", 0.6599, 0.6747, 0.5041], ["Sr", 0.1518, 0.7866, 0.4338], ["O", 0.5385, 0.2479, 0.3493], ["O", 0.6091, 0.7758, 0.8872], ["Sr", 0.0766, 0.576, 0.6797], ["Sr", 0.0387, 0.9534, 0.6241], ["O", 0.6531, 0.7703, 0.3308], ["Si", 0.5916, 0.4136, 0.3401], ["O", 0.1524, 0.2313, 0.8819], ["Sr", 0.4407, 0.9855, 0.3591], ["Si", 0.5823, 0.2796, 0.5654], ["O", 0.052, 0.0043, 0.7158], ["O", 0.9521, 0.859, 0.8732], ["O", 0.2941, 0.0529, 0.6743], ["O", 0.8915, 0.5551, 0.8753], ["O", 0.286, 0.2312, 0.7414], ["O", 0.601, 0.5597, 0.6939], ["Si", 0.7232, 0.5321, 0.7205], ["O", 0.1395, 0.2065, 0.6193], ["O", 0.6067, 0.9405, 0.778], ["Sr", 0.92, 0.0652, 0.8827], ["Si", 0.2219, 0.5954, 0.7828], ["O", 0.2092, 0.6024, 0.2911], ["Sr", 0.6365, 0.1958, 0.2697], ["O", 0.81, 0.2086, 0.7497], ["Sr", 0.134, 0.1179, 0.3806], ["O", 0.1028, 0.3819, 0.5606], ["Si", 0.2184, 0.0642, 0.726], ["O", 0.8738, 0.9918, 0.3675], ["Si", 0.5212, 0.6593, 0.5325], ["Sr", 0.8025, 0.8467, 0.7342], ["Sr", 0.1857, 0.9597, 0.2723], ["O", 0.7671, 0.6247, 0.7739], ["O", 0.3058, 0.8833, 0.5069], ["O", 0.9417, 0.2783, 0.6428], ["O", 0.4013, 0.5465, 0.2202], ["O", 0.5589, 0.9751, 0.6578], ["O", 0.1583, 0.757, 0.2138], ["O", 0.0246, 0.6104, 0.3527], ["O", 0.2126, 0.9548, 0.3645], ["O", 0.9508, 0.8135, 0.438], ["Sr", 0.888, 0.0094, 0.2674], ["Sr", 0.8798, 0.7361, 0.3536], ["O", 0.7386, 0.1389, 0.8459], ["O", 0.797, 0.8427, 0.6469], ["O", 0.6585, 0.5009, 0.3938], ["O", 0.6773, 0.3982, 0.5246], ["Sr", 0.3068, 0.1739, 0.8446], ["O", 0.6203, 0.8799, 0.4134], ["Si", 0.7037, 0.9179, 0.3599], ["O", 0.7113, 0.4694, 0.295], ["Sr", 0.172, 0.435, 0.4492], ["O", 0.476, 0.4307, 0.85], ["O", 0.2908, 0.2944, 0.4416], ["O", 0.2243, 0.4498, 0.7904], ["Sr", 0.965, 0.5704, 0.2609], ["O", 0.6122, 0.3524, 0.6206], ["O", 0.6586, 0.1796, 0.4461], ["O", 0.3125, 0.6775, 0.7327], ["Sr", 0.0974, 0.7724, 0.8304], ["O", 0.6543, 0.8656, 0.2222], ["O", 0.5558, 0.8143, 0.5558], ["Sr", 0.4154, 0.9288, 0.7277], ["O", 0.6542, 0.3691, 0.7378], ["Si", 0.1536, 0.5764, 0.349], ["O", 0.0992, 0.4088, 0.3612], ["Sr", 0.2951, 0.4721, 0.8816], ["Sr", 0.5004, 0.274, 0.4494], ["O", 0.3935, 0.6129, 0.4923], ["O", 0.632, 0.1596, 0.5668], ["Sr", 0.841, 0.9284, 0.4708], ["O", 0.8533, 0.5814, 0.6813], ["O", 0.2117, 0.4481, 0.6576], ["Sr", 0.8596, 0.305, 0.515], ["Sr", 0.7103, 0.6252, 0.8662], ["Sr", 0.7181, 0.6141, 0.6078], ["Sr", 0.1595, 0.1973, 0.5229], ["O", 0.6856, 0.0373, 0.3288], ["H", 0.3851, 0.5135, 0.1862], ["H", 0.1265, 0.7798, 0.1837], ["H", 0.6675, 0.8776, 0.1866], ["H", 0.9115, 0.2968, 0.2093], ["H", 0.6033, 0.7668, 0.9232], ["H", 0.9125, 0.5332, 0.908], ["H", 0.9816, 0.8495, 0.9063], ["H", 0.2877, 0.9563, 0.9166]]}, "structure_after_r2scan": {"lattice_angstrom": [[11.0, 0.0, 0.0], [-5.5, 9.526, 0.0], [0.0, 0.0, 26.61]], "sites_fractional": [["Mo", 0.1545, 0.6899, 0.0512], ["S", 0.8213, 0.3567, 0.9919], ["S", 0.8201, 0.357, 0.1091], ["Mo", 0.321, 0.0237, 0.0508], ["S", 0.9893, 0.6915, 0.9923], ["S", 0.9863, 0.6893, 0.1089], ["Mo", 0.1536, 0.1891, 0.0509], ["S", 0.8227, 0.8574, 0.9926], ["S", 0.8217, 0.857, 0.1094], ["Mo", 0.3199, 0.5219, 0.0512], ["S", 0.9882, 0.1902, 0.9924], ["S", 0.987, 0.1896, 0.1098], ["Mo", 0.4885, 0.8575, 0.0504], ["S", 0.1532, 0.5228, 0.9925], ["S", 0.1537, 0.5229, 0.1099], ["Mo", 0.4875, 0.3571, 0.0506], ["S", 0.1545, 0.0243, 0.9918], ["S", 0.1549, 0.0232, 0.1099], ["Mo", 0.6547, 0.6902, 0.0507], ["S", 0.3195, 0.3546, 0.9923], ["S", 0.3205, 0.3552, 0.1094], ["Mo", 0.8207, 0.0238, 0.051], ["S", 0.486, 0.6882, 0.9925], ["S", 0.4877, 0.6906, 0.1089], ["Mo", 0.6542, 0.1904, 0.0504], ["S", 0.3206, 0.8556, 0.9927], ["S", 0.3227, 0.8574, 0.1092], ["Mo", 0.821, 0.5236, 0.0503], ["S", 0.4874, 0.1906, 0.9919], ["S", 0.488, 0.1906, 0.1093], ["Mo", 0.989, 0.8577, 0.051], ["S", 0.6543, 0.5239, 0.9918], ["S", 0.6545, 0.5237, 0.1093], ["Mo", 0.9868, 0.3561, 0.0511], ["S", 0.6546, 0.0242, 0.9917], ["S", 0.6541, 0.0244, 0.1093], ["Sr", 0.4968, 0.6112, 0.4022], ["O", 0.4713, 0.4473, 0.326], ["O", 0.2839, 0.6621, 0.3885], ["Si", 0.7622, 0.103, 0.787], ["Sr", 0.6422, 0.632, 0.2579], ["O", 0.0233, 0.5339, 0.4854], ["O", 0.2345, 0.7294, 0.6308], ["O", 0.1268, 0.1329, 0.2864], ["O", 0.9142, 0.782, 0.2667], ["O", 0.4191, 0.1986, 0.5544], ["O", 0.4238, 0.9797, 0.2709], ["Sr", 0.7532, 0.9854, 0.6027], ["O", 0.872, 0.3118, 0.2371], ["Sr", 0.2453, 0.3804, 0.2854], ["Sr", 0.8395, 0.4085, 0.8029], ["O", 0.3271, 0.9809, 0.8822], ["Sr", 0.6931, 0.2049, 0.6767], ["Sr", 0.4393, 0.682, 0.6495], ["Sr", 0.8558, 0.2303, 0.3923], ["O", 0.0908, 0.6033, 0.7694], ["O", 0.9507, 0.9853, 0.5519], ["Sr", 0.3894, 0.3141, 0.6446], ["O", 0.9714, 0.1929, 0.4638], ["Sr", 0.2224, 0.6375, 0.5448], ["Sr", 0.546, 0.9565, 0.4892], ["Sr", 0.0613, 0.2306, 0.7327], ["Sr", 0.4331, 0.4798, 0.7671], ["Si", 0.0937, 0.3167, 0.6192], ["O", 0.292, 0.6885, 0.8378], ["O", 0.2551, 0.9837, 0.7752], ["Sr", 0.385, 0.766, 0.2338], ["Sr", 0.5095, 0.9228, 0.8564], ["Sr", 0.8166, 0.5708, 0.4707], ["O", 0.8588, 0.0283, 0.7875], ["O", 0.4774, 0.5422, 0.5831], ["Sr", 0.3836, 0.9643, 0.5973], ["O", 0.6672, 0.6679, 0.5083], ["Sr", 0.1549, 0.7719, 0.4362], ["O", 0.5305, 0.2379, 0.3532], ["O", 0.6549, 0.8262, 0.887], ["Sr", 0.0545, 0.5532, 0.6787], ["Sr", 0.0398, 0.9425, 0.6267], ["O", 0.6556, 0.77, 0.3309], ["Si", 0.5889, 0.4046, 0.3431], ["O", 0.1511, 0.2146, 0.8882], ["Sr", 0.4339, 0.968, 0.3586], ["Si", 0.5866, 0.2663, 0.5676], ["O", 0.061, 1.0, 0.7179], ["O", 0.9529, 0.8561, 0.8676], ["O", 0.3021, 0.0522, 0.6765], ["O", 0.8956, 0.5633, 0.8762], ["O", 0.2913, 0.231, 0.7444], ["O", 0.5795, 0.5294, 0.6923], ["Si", 0.7047, 0.5132, 0.7215], ["O", 0.1387, 0.1954, 0.6222], ["O", 0.5993, 0.9961, 0.7723], ["Sr", 0.9102, 0.0541, 0.8774], ["Si", 0.2308, 0.5953, 0.7859], ["O", 0.2065, 0.5926, 0.2908], ["Sr", 0.6388, 0.191, 0.2743], ["O", 0.8445, 0.2363, 0.7487], ["Sr", 0.1394, 0.1076, 0.3799], ["O", 0.1134, 0.3748, 0.5615], ["Si", 0.2282, 0.0646, 0.7286], ["O", 0.879, 0.9835, 0.3693], ["Si", 0.5223, 0.6465, 0.5335], ["Sr", 0.8191, 0.8336, 0.7336], ["Sr", 0.1871, 0.9506, 0.2704], ["O", 0.7336, 0.6042, 0.775], ["O", 0.3121, 0.8701, 0.5084], ["O", 0.9295, 0.258, 0.6368], ["O", 0.404, 0.5372, 0.219], ["O", 0.5506, 0.9502, 0.6571], ["O", 0.1583, 0.7469, 0.2105], ["O", 0.0203, 0.5892, 0.3554], ["O", 0.2016, 0.9323, 0.3618], ["O", 0.9544, 0.8, 0.4401], ["Sr", 0.8842, 0.9917, 0.2693], ["Sr", 0.8893, 0.7295, 0.3553], ["O", 0.7619, 0.1614, 0.8439], ["O", 0.795, 0.827, 0.6469], ["O", 0.6567, 0.4939, 0.3963], ["O", 0.6881, 0.3929, 0.5301], ["Sr", 0.3196, 0.1835, 0.8436], ["O", 0.6267, 0.877, 0.4156], ["Si", 0.7096, 0.9159, 0.3619], ["O", 0.7087, 0.4583, 0.2981], ["Sr", 0.176, 0.4266, 0.4511], ["O", 0.4635, 0.4445, 0.8535], ["O", 0.289, 0.2764, 0.444], ["O", 0.1914, 0.4332, 0.7963], ["Sr", 0.965, 0.5648, 0.2624], ["O", 0.6126, 0.3319, 0.624], ["O", 0.672, 0.1845, 0.4503], ["O", 0.3521, 0.6582, 0.742], ["Sr", 0.1182, 0.784, 0.8351], ["O", 0.6559, 0.8554, 0.2201], ["O", 0.5461, 0.7976, 0.5569], ["Sr", 0.3872, 0.8948, 0.7225], ["O", 0.6571, 0.3551, 0.7389], ["Si", 0.1553, 0.5649, 0.3495], ["O", 0.1084, 0.3988, 0.3619], ["Sr", 0.2697, 0.4576, 0.8847], ["Sr", 0.5044, 0.2698, 0.453], ["O", 0.398, 0.5978, 0.4915], ["O", 0.6313, 0.1429, 0.5666], ["Sr", 0.846, 0.917, 0.472], ["O", 0.8457, 0.5832, 0.6863], ["O", 0.1954, 0.4328, 0.6614], ["Sr", 0.8693, 0.3, 0.5213], ["Sr", 0.7066, 0.6288, 0.8649], ["Sr", 0.716, 0.5961, 0.6074], ["Sr", 0.1663, 0.1877, 0.5256], ["O", 0.6923, 0.0372, 0.3319], ["H", 0.3857, 0.5015, 0.1853], ["H", 0.1142, 0.7691, 0.1837], ["H", 0.6703, 0.8647, 0.1844], ["H", 0.9131, 0.2999, 0.207], ["H", 0.6197, 0.795, 0.9205], ["H", 0.9032, 0.5182, 0.9061], ["H", 0.9728, 0.8444, 0.9021], ["H", 0.3138, 0.9807, 0.9179]]}, "definitions": "The barrier for holes is the channel's valence edge less the insulator's, and that for electrons is the insulator's conduction edge less the channel's. By our own rule, the glass's valence edge passes over one filled level for every 20 anions, which in oxides usually puts it 0.2 to 0.7 eV under the highest, and with nitrogen can put it further. Its conduction edge passes over up to as many empty levels that are spread over fewer than ten atoms.", "notes_on_the_results": {"why_null": "Most of this design's stacks have no gap, so charge can cross their interfaces and pin the line-up. The mean barriers are left null, as are those of each stack with no gap."}, "run_times": ["r²SCAN and HSE06 on the channel in our DFT code, 2 runs (3 to 12 atoms): 8 to 30 s each on 16 vCPUs (AMD EPYC, Intel Xeon).", "melt, quench and vibrations of the glass with PET-MAD, 6 runs (99 atoms): 1,245 to 2,985 s each on 4 vCPUs (AMD EPYC).", "r²SCAN relaxation of the glass in our DFT code, 6 runs (99 atoms): 154 to 745 s each on 16 vCPUs (AMD EPYC, Intel Xeon).", "levels of the glass in our DFT code, once with HSE06 and twice with dielectric-dependent PBE0, 6 runs (99 atoms): 181 to 401 s each on 16 vCPUs (AMD EPYC, Intel Xeon).", "melt and quench of the film with PET-MAD, 16 runs (122 atoms): 2,081 to 2,317 s each on 4 vCPUs (AMD EPYC).", "relaxation of the sheet on the film with PET-MAD and D3, 16 runs (158 atoms): 270 to 605 s each on 4 vCPUs (AMD EPYC, Intel Xeon).", "r²SCAN+rVV10 relaxation of the stack in our DFT code, 16 runs (158 atoms): 66 to 121 s each on 16 vCPUs (AMD EPYC, Intel Xeon)."]}